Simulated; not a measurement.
{"formula": "AlP", "space_group": "F-43m", "property": "a dopant's or impurity's charge states, levels and formation energy", "of": {"defect": "Y on Al's site"}, "series": ["Guests on Al's site in AlP (F-43m)", "Y on Al's site in different crystals"], "results": {"r²SCAN": {"method": {"name": "r²SCAN supercell at one k-point, searched from several starting structures in PBEsol, corrected for its size, and set against HSE06's band edges", "program": "VASP 6.6.1 for the supercells and the alignment of the band edges, and our DFT code for the host's permittivities, gap in HSE06 and competing phases, with our own scripts for the search, the relaxations and the size correction", "known_error": "As it's run here, against 16 measured levels of s and p elements on a site (12 in Si or Ge), this method was 0.09 eV off on average, or 7% of the gap (34% at worst), where guessing mid-gap is 31% off. That passed our mark. It gave no value for 2 more. The tests of the method as it's run here weren't blind: the calculation, and our rules for which values count, were refined after results on those cases had been seen, though nothing was fitted to them. Formation energies were checked only for 8 interstitial 3d metals in Si, and were 0.43 eV (16%) from measured ones on average, and mostly too low.", "formation_energies": "They are VASP's, all raised by 0.01 eV, which is our DFT code's difference from it on single points at a charge of 0, each with its own elements. That is because VASP's PAW files here are lighter."}, "values": {"host_band_gap_in_HSE06_eV": 2.28, "stable_charges": [0], "further_charges_may_be_stable": true, "transition_levels": [], "formation_energy_with_fermi_level_at_valence_band_top_eV": {"0": 2.31, "-1": 5.17}, "formation_energy_with_fermi_level_in_mid_gap_eV": 2.31, "growth_for_these_energies": {"favours_the_defect": "most", "chemical_potentials_from_elements_at_0_K_eV": {"Y": -3.71, "Al": -1.45}, "in_equilibrium_with": ["solid YP from the Materials Project"]}}, "bader_charges": {"method": "Bader's partition of r²SCAN's density in our DFT code, on VASP's structures and spins, in units of e. They are usually much smaller than formal charges.", "by_the_cell's_charge": {"0": {"guest": 1.82, "atom_that_it_replaces": 2.21, "nearest_neighbours": [{"element": "P", "count": 4, "mean_charge": -2.13, "in_the_perfect_crystal": -2.21}]}}}, "second_code": {"method": "Our DFT code repeated the stable states in r²SCAN as single points on VASP's structures and spins, with its own PAW files and its own energies of the elements. It then searched each for a lower electronic state, with the spin free and the atoms held. The structures, the band edges, any change in a larger supercell and any hydrogen-like estimate are taken from the first calculation, so those aren't checked. For a localised carrier only the closed shell at its structure was repeated, since its energy is taken from that.", "formation_energy_from_the_elements_in_mid_gap": {"VASP_eV": 0.04, "dft_eV": 0.05}, "search_by_charge": {"0": "It found no state more than 0.05 eV lower."}}}, "HSE06": {"method": {"name": "HSE06 supercell at one k-point, with the atoms relaxed from where r²SCAN left them after a search in PBEsol, and corrected for its size", "program": "Our DFT code, after the semilocal runs in VASP 6.6.1, with our own scripts for the search, the relaxations and the size correction", "known_error": "As it's run here, against 18 measured levels of s and p elements on a site (13 in Si or Ge), this method was 0.08 eV off on average, or 9% of the gap (36% at worst), and mostly too high, where guessing mid-gap is 32% off. That passed our mark. The tests of the method as it's run here weren't blind: the calculation, and our rules for which values count, were refined after results on those cases had been seen, though nothing was fitted to them."}, "values": {"host_band_gap_eV": 2.28, "stable_charges": null, "transition_levels": [{"charges": "+1/0", "above_valence_band_eV": null, "below_conduction_band_eV": null}]}}, "DD-RSH-CAM": {"method": {"name": "DD-RSH-CAM supercell at one k-point, with the atoms relaxed from where r²SCAN left them after a search in PBEsol, and corrected for its size", "program": "Our DFT code, after the semilocal runs in VASP 6.6.1, with our own scripts for the search, the relaxations and the size correction", "known_error": "As it's run here, against 16 measured levels of s and p elements on a site (13 in Si or Ge), this method was 0.10 eV off on average, or 10% of the gap (42% at worst), and mostly too high, where guessing mid-gap is 31% off. That passed our mark. It gave no value for 2 more. The tests of the method as it's run here weren't blind: the calculation, and our rules for which values count, were refined after results on those cases had been seen, though nothing was fitted to them."}, "values": {"host_band_gap_eV": 2.49, "stable_charges": [2, 1, 0], "transition_levels": [{"charges": "+2/+1", "above_valence_band_eV": 0.1, "below_conduction_band_eV": 2.39}, {"charges": "+1/0", "above_valence_band_eV": 0.25, "below_conduction_band_eV": 2.24}], "capture_of_a_carrier": {"charge_before": 1, "captures": "electron", "zero_phonon_line_eV": 2.24, "relaxation_energy_eV": 0.44, "mean_phonon_energy_meV": 30, "huang_rhys_factor": 14.7, "classical_barrier_to_nonradiative_capture_eV": 1.81, "emission_peak_if_radiative_eV": 1.79, "emission_width_at_300_K_eV": 0.38}}}}, "formation_energy_from_the_elements_in_mid_gap": {"about": "The guest comes from its element at 0 K, and any atom that it replaces returns to its own, so no compound limits their chemical potentials. The Fermi level is in the middle of HSE06's gap, and each method has its own lowest charge there. The elements have r²SCAN's structures and magnetic orders in each method, but for weak moments and moves worth under 0.05 eV, and any change that r²SCAN found in a larger supercell is added in each. Unless it's noted otherwise, the r²SCAN and rev-vdW-DF2 values are VASP's, shifted by our DFT code's difference from it on single points in r²SCAN. The HSE06 value comes from the same code and supercells as its levels, with no dispersion forces. The rev-vdW-DF2 value comes from single points in VASP on r²SCAN's structures and spins, at each charge within 0.5 eV of the lowest in r²SCAN. HSE06's and rev-vdW-DF2's formation energies haven't been checked against measurements. HSE06's value rests on elemental Y, and a hybrid is poorly suited to a metal with partly filled d bands.", "r²SCAN": {"program": "VASP, shifted towards our DFT code", "charge": 0, "energy_eV": 0.05}, "HSE06": {"program": "our DFT code", "charge": 0, "energy_eV": 0.06, "by_charge_with_fermi_level_at_valence_band_top_eV": {"0": 0.06}}, "rev-vdW-DF2": {"program": "VASP, shifted towards our DFT code", "charge": 0, "energy_eV": 0.29}, "agreement": {"on_the_sign": "too near zero to tell", "spread_eV": 0.24, "spread_as_percent_of_the_mean_size": 180}}, "explaining_quantities": {"about": "These are for the first supercell, and the charges that came out stable, except those whose energy is only an estimate. Each functional relaxes from the last one's structure, and stops once it's predicted to gain under 8 meV more (16 in r²SCAN, after its first step), so distances may be a few hundredths of an Å off its own minimum, or still the last one's. One k-point can split bonds that should be equal, by as much as 6% for a soft centre in a narrow gap, and so a splitting of that size doesn't show a real distortion. A guest's move off its site may be false too. Orbitals are Kohn–Sham ones at the supercell's one k-point, which misses the band edges, and count from that functional's own valence-band top with no correction for the cell's charge, so they aren't transition levels. The nearest atoms needn't all be bonded.", "host_band_edges_on_r²SCAN's_structure_with_the_mean_potentials_aligned": {"r²SCAN": {"valence_band_top_eV": 0.0, "conduction_band_bottom_eV": 1.93}, "HSE06": {"valence_band_top_eV": -0.3, "conduction_band_bottom_eV": 1.98}}, "host_static_permittivity_in_r²SCAN_principal_values": [9.5, 9.5, 9.5], "r²SCAN": {"moments_and_shares": "within VASP's atomic spheres", "nearest_atoms_of_the_replaced_atom_Å": {"P": [2.37, 2.37, 2.37, 2.37]}, "by_charge": {"+1": {"is_settled": false, "nearest_atoms_Å": {"P": [2.63, 2.63, 2.68, 2.7]}, "guest_off_its_site_Å": 0.53, "largest_move_of_a_host_atom_Å": 0.52, "percent_of_the_trapped_carrier_on_the_guest": 28}, "0": {"nearest_atoms_Å": {"P": [2.61, 2.62, 2.65, 2.66]}, "largest_move_of_a_host_atom_Å": 0.33, "the_cell's_moment_μB": 0, "highest_filled_orbital": {"eV": -0.01, "percent_on_the_guest": 20}, "lowest_empty_orbital": {"eV": 2.41, "percent_on_the_guest": 30}}}}, "HSE06": {"moments_and_shares": "Hirshfeld's and Voronoi's, in our DFT code", "nearest_atoms_of_the_replaced_atom_Å": {"P": [2.37, 2.37, 2.37, 2.37]}, "by_charge": {"+1": {"is_settled": false, "nearest_atoms_Å": {"P": [2.64, 2.64, 2.69, 2.7]}, "guest_off_its_site_Å": 0.57, "largest_move_of_a_host_atom_Å": 0.54, "the_cell's_moment_μB": 1, "moment_on_the_guest_μB": 0.12, "highest_filled_orbital": {"eV": -0.06, "percent_on_the_guest": 5}, "lowest_empty_orbital": {"eV": 0.77, "percent_on_the_guest": 11}}, "0": {"is_settled": false, "nearest_atoms_Å": {"P": [2.59, 2.59, 2.62, 2.63]}, "largest_move_of_a_host_atom_Å": 0.3, "the_cell's_moment_μB": 0, "highest_filled_orbital": {"eV": -0.11, "percent_on_the_guest": 6}, "lowest_empty_orbital": {"eV": 2.8, "percent_on_the_guest": 7}}}}, "DD-RSH-CAM": {"moments_and_shares": "Hirshfeld's and Voronoi's, in our DFT code", "nearest_atoms_of_the_replaced_atom_Å": {"P": [2.37, 2.37, 2.37, 2.37]}, "by_charge": {"+2": {"nearest_atoms_Å": {"P": [2.71, 2.72, 2.77, 2.77]}, "guest_off_its_site_Å": 0.91, "largest_move_of_a_host_atom_Å": 0.73, "the_cell's_moment_μB": 0, "highest_filled_orbital": {"eV": -0.17, "percent_on_the_guest": 0}, "lowest_empty_orbital": {"eV": 1.23, "percent_on_the_guest": 8}}, "+1": {"nearest_atoms_Å": {"P": [2.63, 2.64, 2.69, 2.7]}, "guest_off_its_site_Å": 0.57, "largest_move_of_a_host_atom_Å": 0.54, "the_cell's_moment_μB": 1, "moment_on_the_guest_μB": 0.12, "highest_filled_orbital": {"eV": -0.07, "percent_on_the_guest": 5}, "lowest_empty_orbital": {"eV": 1.04, "percent_on_the_guest": 11}}, "0": {"nearest_atoms_Å": {"P": [2.59, 2.59, 2.62, 2.63]}, "largest_move_of_a_host_atom_Å": 0.3, "the_cell's_moment_μB": 0, "highest_filled_orbital": {"eV": -0.12, "percent_on_the_guest": 6}, "lowest_empty_orbital": {"eV": 3.01, "percent_on_the_guest": 7}}}}}, "structure": {"host": {"relaxed_in": "r²SCAN", "relaxed_by": "our DFT code", "cell": {"a": 5.478}, "sites": [["Al", "4a", 0, 0, 0], ["P", "4c", 0.25, 0.25, 0.25]], "starting_structure": "a measured one from the Crystallography Open Database"}, "defect_in_r²SCAN": {"supercell_vectors_Å": [[-8.218, 0.0, 8.218], [0.0, 8.218, 8.218], [-8.218, 8.218, 0.0]], "the_16_nearest_atoms_from_the_guest_by_charge_Å": {"+1, not settled": [["P", -1.73, -1.03, 1.68], ["P", 1.68, -1.03, -1.73], ["P", 1.35, 1.88, 1.35], ["P", -1.38, 1.86, -1.38], ["Al", 2.84, -2.26, -0.04], ["Al", -0.05, -2.26, 2.84], ["Al", -0.01, -2.25, -2.88], ["Al", -2.88, -2.25, -0.01], ["Al", 2.72, 0.53, 2.72], ["Al", -2.76, 0.53, -2.76], ["P", 1.32, -3.47, 1.32], ["P", -1.37, -3.48, -1.37], ["Al", 2.81, 0.67, -2.85], ["Al", -2.85, 0.67, 2.81], ["Al", -0.03, 3.24, 2.68], ["Al", 2.68, 3.24, -0.03]], "0": [["P", -1.6, -1.39, 1.53], ["P", 1.53, -1.39, -1.6], ["P", 1.46, 1.66, 1.45], ["P", -1.49, 1.63, -1.49], ["Al", -0.04, -2.63, 2.76], ["Al", 2.76, -2.63, -0.04], ["Al", -0.03, -2.63, -2.83], ["Al", -2.83, -2.63, -0.03], ["Al", 2.74, 0.17, 2.73], ["Al", -2.78, 0.16, -2.78], ["Al", -2.82, 0.17, 2.75], ["Al", 2.75, 0.17, -2.82], ["Al", -0.04, 2.92, 2.72], ["Al", 2.72, 2.92, -0.04], ["Al", -0.03, 2.9, -2.77], ["Al", -2.77, 2.9, -0.03]]}}}, "notes": {"on all the methods": ["Charges from +2 to −2 were calculated, in a supercell of 54 atoms whose images lie 11.6 Å apart. There, at one mean-value k-point, away from Γ, VASP relaxed 28 defect structures with PBEsol, and then, with r²SCAN, the best at each charge that the defect held. A relaxation stops, often at its first step in the second functional, once it is predicted to gain under 4 meV more in the first or 8 meV in the second (16 after its first step), and that gain is counted. One that runs out of steps may have up to 50 meV left. The size correction (after Kumagai and Oba) uses a static permittivity of 9.5. Of the structures in PBEsol, 8 began from random distortions, at charges of +1 and 0. Where PBEsol left other forms near the best there, the lowest few were relaxed in r²SCAN too. Last, four in PBEsol began from the best structure of a nearby charge. That stage found no clearly lower state that is counted.", "An electron that might trap itself beside it wasn't sought.", "Only the nearest neighbours are listed, so longer bonds may be left out.", "Every value leaves out spin–orbit coupling, which in r²SCAN narrows the host's gap by 0.02 eV (1%).", "The host was relaxed with its symmetry kept. On a coarser k-mesh that both codes took, VASP's gap with the supercell's PAW files differs from our DFT code's in HSE06 by +0.004 eV (+0.2%), and in DD-RSH-CAM by +0.014 eV (+0.6%).", "DD-RSH-CAM's share of exact exchange comes from the electronic permittivity in r²SCAN, and wasn't made self-consistent. Fitted to the screening in the random-phase approximation on r²SCAN's bands, its inverse range is 1.23 Å⁻¹.", "The search can still miss a lower structure. In 91 settled defects of a random sample, twelve further random starting structures at each charge that they held lowered the least energy at some Fermi level by over 0.1 eV in 11, in r²SCAN's first supercell. The median of those falls was 0.4 eV (17% of the gap), and the largest 1.9 eV. Counting unstable charges too, 27 of 424 states fell by over 0.1 eV. This record's values include no such further random structures.", "To scale any error here, 0.1 eV is 4.4% of this crystal's gap in HSE06. The tests and other runs of ours that the methods' notes cite mostly used earlier builds of the programs."], "on r²SCAN": ["Aligned by the mean electrostatic potential, HSE06's valence-band top lies 0.30 eV below r²SCAN's, and its conduction-band bottom 0.05 eV above r²SCAN's, whose gap is 1.93 eV with the supercell's settings. Unless it is said below, a deep level stays put while those edges move, so its depth changes by that edge's shift.", "With r²SCAN, VASP also ran the states that are stable or nearly so in a larger supercell, of 128 atoms whose images lie 15.5 Å apart, but at a charge of +1, a carrier that was held in the first cell didn't stay localised there by our test, which can be too strict. So they all keep the first cell's energies, of which that state's is less sure than usual. In the larger cell the trapped hole kept 21% of its orbital on its leading atom, against 28% in the first. So it isn't settled that the hole traps itself, and its trapped structure may come from the first cell's small size.", "At a charge of 0, it has 4 P at 2.61 to 2.66 Å, where Al had 4 P at 2.37 Å. At a charge of +1 the defect has the localised hole. 28% of its orbital is on one Y, with 53% in all on three P, up to 5.9 Å away. The Y's 4 bonds to P, of 2.61 to 2.66 Å, lengthen by 0.02 Å. The Y moves 0.29 Å relative to those neighbours.", "The following capture's numbers are only for information, and aren't settled, since the energy of one of its two charges isn't. At a charge of +1 the defect can capture an electron from the conduction-band bottom, which frees 2.00 eV. The atoms then move, by 4.6 amu^½ Å in mass-weighted distance, and give 0.40 eV to phonons, so the emission peaks at 1.60 eV. Of that relaxation, 0.05 eV is the correction for the cell's size, mostly for the ions' polarisation beyond it. The motion and its forces are only those within the cell. By the forces that set off that motion, the phonons' mean energy is 31 meV, and so the Huang–Rhys factor is 13. That makes the band 0.26 eV wide at half its height in the cold, and 0.36 eV at 300 K. The two states' parabolas cross 1.6 eV up, which is the classical barrier to capture without light. Any error in HSE06's gap passes into these energies.", "At a charge of +1 the hole was trapped only in the first supercell, so it may be shallow, and that charge's energy and levels aren't settled. Whether a charge more positive than 0 is stable isn't known, since that turns on an energy that this method can't give.", "These numbers aren't settled, and are only for information. With the Fermi level at the valence-band top, the formation energy came out at 2.02 eV at a charge of +1. A localised carrier's energy is from an orbital of the distorted cell without it, and moves with its band edge from r²SCAN to HSE06. Counted from the valence-band top, the runs put the level (+1/0) at 0.28 eV.", "With the Fermi level at the valence-band top, the formation energy is 8.37 eV at a charge of −2. By these runs that charge is never stable, and in a larger cell the defect may not keep it.", "At a charge of −1, where it isn't stable, the last carriers may be the band's own, which only so small a cell holds near the defect.", "The chemical potentials rest on energies at 0 K in r²SCAN, by our DFT code, of the elements, the host and any competing phases, each relaxed within its symmetry and searched for lower magnetic states in small cells. Those phases were picked from lists of known and predicted crystals by earlier calculations and learned potentials' estimates, so one may have been missed. Unmeasured cells that seem to be only the host with a little of the guest weren't counted.", "The formation energy depends only on the difference between the two chemical potentials, and other pairs may give the same."], "on HSE06": ["Our DFT code then relaxed the perfect cell and six of the defect's structures in HSE06, on the same lattice. The perfect cell's atoms hardly moved. The valence-band top is the perfect cell's highest level, moved by HSE06's step from its k-point to the true top, and the gap of 2.3 eV is HSE06's by our DFT code.", "A carrier is widely spread in the hybrid. In so small a cell such a hole's exchange with itself and the size correction tend to make its level too deep, and it may really be shallow. The levels beside a charge of +1 aren't settled.", "At each structure's end our DFT code searched for a lower electronic state, with the net spin free. The atoms were held in that search, so it can miss a state that is lower only once they have moved. For the states that count it found none more than 0.03 eV lower.", "With r²SCAN, VASP also ran the states that are stable or nearly so in a larger supercell, of 128 atoms whose images lie 15.5 Å apart, but at a charge of +1, a carrier that was held in the first cell didn't stay localised there by our test, which can be too strict. So they all keep the first cell's energies, of which that state's is less sure than usual.", "As the Fermi level rises through the gap, the defect's charge seems to go from +1 to 0. (+1/0) isn't settled, and came out 0.11 eV above the valence-band top and 2.17 eV below the conduction-band bottom. No negative state was found to be stable in the gap.", "Counting from the valence-band top, the study from r²SCAN's energies, in the same gap, has (+1/0) at 0.28 eV. That study's energy at a charge of +1 isn't plain r²SCAN's, whose self-interaction tends to spread a carrier. The trapped hole's energy is taken from its orbital, as calculated in the same structure without that carrier. Not all of that study's levels are settled.", "At a charge of 0, it has 4 P at 2.59 to 2.63 Å, where Al had 4 P at 2.37 Å. At a charge of +1, with one unpaired electron and 71% of the atoms' spin on three P and one Y, it has 4 P at 2.64 to 2.70 Å, where Al had 4 P at 2.37 Å, and lies 0.6 Å off the site.", "The defect's own relaxation in HSE06 gained 0.02 eV at +2, 0.01 eV at +1, 0.00 eV at 0, 0.01 eV at −1 and 0.01 eV at −2. At a charge of +1 a carrier has a wide orbital, which in so small a cell gains up to 0.12 eV too much by exchange with itself, so it may be bound that much less."], "on DD-RSH-CAM": ["Our DFT code then relaxed the perfect cell and six of the defect's structures in DD-RSH-CAM, on the same lattice. The perfect cell's atoms hardly moved. The valence-band top is the perfect cell's highest level, moved by DD-RSH-CAM's step from its k-point to the true top, and the gap of 2.5 eV is DD-RSH-CAM's by our DFT code. DD-RSH-CAM's share of exact exchange falls from 100% at short range to 14% at long range, which is the inverse of the crystal's electronic permittivity, and is half way between at 0.4 Å.", "At each structure's end our DFT code searched for a lower electronic state, with the net spin free. The atoms were held in that search, so it can miss a state that is lower only once they have moved. For the states that count it found none more than 0.03 eV lower.", "With r²SCAN, VASP also ran the states that are stable or nearly so in a larger supercell, of 128 atoms whose images lie 15.5 Å apart, but at a charge of +1, a carrier that was held in the first cell didn't stay localised there by our test, which can be too strict. So they all keep the first cell's energies, of which that state's is less sure than usual.", "As the Fermi level rises through the gap, the defect's charge goes from +2 to +1, then 0. (+2/+1) lies 0.10 eV above the valence-band top and 2.39 eV below the conduction-band bottom. (+1/0) lies 0.25 eV above the valence-band top and 2.24 eV below the conduction-band bottom. No negative state was found to be stable in the gap (though the crossing (0/−1) lies only 0.38 eV inside the conduction band).", "Counting from the valence-band top, the study from r²SCAN's energies, in HSE06's gap of 2.3 eV, has (+1/0) at 0.28 eV. That puts (+1/0) 2.00 eV below HSE06's conduction-band bottom. That study's energy at a charge of +1 isn't plain r²SCAN's, whose self-interaction tends to spread a carrier. The trapped hole's energy is taken from its orbital, as calculated in the same structure without that carrier. Not all of that study's levels are settled.", "At a charge of 0, it has 4 P at 2.59 to 2.63 Å, where Al had 4 P at 2.37 Å. At a charge of +1, with one unpaired electron and 72% of the atoms' spin on three P and one Y, it has 4 P at 2.63 to 2.70 Å, where Al had 4 P at 2.37 Å, and lies 0.6 Å off the site. At a charge of +2, it has 4 P at 2.71 to 2.77 Å, where Al had 4 P at 2.37 Å, and lies 0.9 Å off the site, and 2 P atoms have moved 0.7 Å away from the defect's site.", "The defect's own relaxation in DD-RSH-CAM gained 0.03 eV at +2, 0.01 eV at +1, 0.01 eV at 0, 0.01 eV at −1 and 0.00 eV at −2.", "At a charge of +1 the defect can capture an electron from the conduction-band bottom, which frees 2.24 eV. The atoms then move, by 5.2 amu^½ Å in mass-weighted distance, and give 0.44 eV to phonons, so the emission peaks at 1.79 eV. Of that relaxation, 0.04 eV is the correction for the cell's size, mostly for the ions' polarisation beyond it. The motion and its forces are only those within the cell. By the forces that set off that motion, the phonons' mean energy is 30 meV, and so the Huang–Rhys factor is 15. That makes the band 0.27 eV wide at half its height in the cold, and 0.38 eV at 300 K. The two states' parabolas cross 1.8 eV up, which is the classical barrier to capture without light. Any error in DD-RSH-CAM's gap passes into these energies. Stiff modes rule the phonons' mean energy, so the Huang–Rhys factor is a lower bound. This hybrid's light, as it's calculated here, wasn't checked against measurement. In r²SCAN a carrier at a charge of +1 didn't stay localised in the larger supercell. The hybrid wasn't run there, so the first cell's small size may be what holds its own, and this capture's numbers are less sure.", "That near the valence-band top, and at so high a charge, (+2/+1) may not lie in the gap at all, given the error of the correction for the cell's size.", "The charge +1 is stable by only 0.07 eV, which is within this method's error, so it may not be stable at all.", "This Y has no valence electron left to give once the defect's charge is 0, so at +2 the further holes are on the host's atoms."]}, "run_times": ["HSE06 single point, with a search for lower states, in our DFT code (54 atoms): 66 s on 8 vCPUs (AMD EPYC).", "HSE06 relaxation, with a search for lower states, in our DFT code, 7 runs (54 atoms): 26 to 646 s each on 8 vCPUs (AMD EPYC, Intel Xeon).", "HSE06 band edges of the host in our DFT code (2 atoms): 4 s on 16 vCPUs (AMD EPYC).", "DD-RSH-CAM single point, with a search for lower states, in our DFT code, 2 runs (54 atoms): 87 to 102 s each on 8 vCPUs (AMD EPYC, Intel Xeon).", "DD-RSH-CAM relaxation, with a search for lower states, in our DFT code, 7 runs (54 atoms): 34 to 555 s each on 8 vCPUs (AMD EPYC, Intel Xeon).", "DD-RSH-CAM band edges of the host in our DFT code (2 atoms): 5 s on 16 vCPUs (AMD EPYC).", "HSE06 single point of a reference in our DFT code, 2 runs (1 to 2 atoms): 11 to 20 s each on 8 vCPUs (AMD EPYC).", "r²SCAN single point, with a search for lower states, in our DFT code, 3 runs (54 atoms): 15 to 53 s each on 8 vCPUs (AMD EPYC, Intel Xeon).", "r²SCAN single point of a reference in our DFT code, 2 runs (1 to 2 atoms): 3 to 11 s each on 8 vCPUs (AMD EPYC)."]}